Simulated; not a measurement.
{"formula": "NiRuZnSn", "space_group": "F-43m", "property": "relaxed structure and formation energy", "method": {"name": "r²SCAN", "program": "dft", "known_error": "On alloys and other crystals with few anions or none in our tests, it missed measured formation enthalpies by 0.05 eV per atom and volumes by 1.5% on average. Its competing phases and elements may have used any of our builds. Put on one zero, their energies agreed within 0.13 meV per atom in nine of ten, but about one magnetic run in fifty ended in another state."}, "notes": ["A learned potential took the relaxation's first steps, and DFT finished it. No distortion of lower symmetry was looked for, except any that an order of spins or orbitals brings, so the crystal may be unstable against one.", "The values with spin–orbit coupling rest on a further run, with no atom moved. All the others leave it out.", "The hull is built from a list of measured and predicted phases of these elements, in the same method. Most of those were relaxed by a learned potential and then loosely by DFT, which in a few left the potential's cell as it was.", "In our tests the cohesive energies of 22 transition metals missed by 0.4 eV per atom on average, and a compound carries its elements' errors in proportion.", "The states at the Fermi level are averaged over about 0.1 eV.", "Our list of phases has no other structure of this formula, so none was compared.", "r²SCAN puts grey tin, the reference for Sn, about 0.1 eV per atom too far below white tin, the metal (against the real difference in Mehl et al., arXiv:2010.07168). So a metal's formation energy can be about 0.1 eV too high for each Sn atom, as our fit to measured intermetallics also finds, with a wide scatter. That changes its energy above the hull only where elemental Sn is a competing phase."], "values": {"formation_energy_eV_per_atom": -0.102, "energy_above_hull_meV_per_atom": 87, "cohesive_energy_eV_per_atom": 4.02, "band_gap_eV": 0.0, "states_at_fermi_level_per_eV_per_atom": 0.46, "unenhanced_sommerfeld_coefficient_mJ_per_K2_per_mol_of_atoms": 1.08, "density_g_per_cm3": 10.02, "volume_Å3_per_atom": 14.25, "magnetic_order": "none", "list_of_orders": [{"order": "parallel spins", "energy_meV_per_magnetic_atom": -1.0}, {"order": "no moments", "energy_meV_per_magnetic_atom": 0}], "formation_energy_with_spin_orbit_eV_per_atom": -0.101, "band_gap_with_spin_orbit_eV": 0.0, "states_at_fermi_level_with_spin_orbit_per_eV_per_atom": 0.46, "dimensions_of_bonding": 3, "is_polar": false, "nearest_neighbours_Å": {"Ni–Sn": 2.65, "Ru–Zn": 2.65}, "neighbours": {"Ni": "4 Sn at 2.65 Å, 4 Zn at 2.65 Å and 6 Ru at 3.05 Å", "Ru": "4 Zn at 2.65 Å, 4 Sn at 2.65 Å and 6 Ni at 3.05 Å", "Zn": "4 Ru at 2.65 Å, 4 Ni at 2.65 Å and 6 Sn at 3.05 Å", "Sn": "4 Ni at 2.65 Å, 4 Ru at 2.65 Å and 6 Zn at 3.05 Å"}, "lowest_mixture_of_other_formulas": [{"formula": "NiZn", "space_group": "P4/mmm", "share_of_atoms": 0.5, "formation_energy_eV_per_atom": -0.254, "structure_is_from": "the Materials Project"}, {"formula": "Ru2Sn3", "space_group": "P-4c2", "share_of_atoms": 0.417, "formation_energy_eV_per_atom": -0.151, "structure_is_from": "the Materials Project"}, {"formula": "Ru", "share_of_atoms": 0.083}], "energy_above_that_mixture_meV_per_atom": 87}, "structure": {"cell": {"a": 6.109}, "sites": [["Ni", "4a", 0, 0, 0], ["Ru", "4b", 0.5, 0.5, 0.5], ["Zn", "4c", 0.25, 0.25, 0.25], ["Sn", "4d", 0.75, 0.75, 0.75]], "relaxed_in": "r²SCAN", "before_relaxation": {"source": "a calculated one from the Open Quantum Materials Database", "space_group": "F-43m", "cell": {"a": 6.173}, "sites": [["Ni", "4a", 0, 0, 0], ["Ru", "4b", 0.5, 0.5, 0.5], ["Zn", "4c", 0.25, 0.25, 0.25], ["Sn", "4d", 0.75, 0.75, 0.75]]}}, "notes_on_the_results": {"notes": ["The formation energy is relative to ferromagnetic fcc Ni, hcp Ru, hcp Zn and grey Sn.", "This is the lowest state found from five collinear starts. The list's distances and energies, per Ni or Ru atom, are from rougher runs with fewer k-points, on the structure relaxed from parallel spins. With the two compared states relaxed and with the full k-points, the lowest of them loses its moments."]}, "run_times": {"relaxation_and_ground_state": ["The learned potential PET-OMat, first guess at the structure, which DFT may not use (4 atoms): 6 s on 4 vCPUs (AMD EPYC).", "r²SCAN single point, 7 runs: from 5 s (4 atoms, 8×8×8 k-mesh, light settings) to 17 s (8 atoms, 256 k-points, spin-polarised, light settings) on 4 vCPUs (AMD EPYC), summing to 62 s.", "r²SCAN relaxation, 2 runs (4 atoms): 9 s (9×9×9 k-mesh, 5 steps) and 20 s (16×16×16 k-mesh, 4 steps) on 4 vCPUs (AMD EPYC).", "r²SCAN relaxation, 3 runs (4 atoms, 16×16×16 k-mesh, spin-polarised, 4 steps): 12 to 15 s each on 16 vCPUs (AMD EPYC), summing to 39 s.", "r²SCAN single point with band energies (4 atoms, 9×9×9 k-mesh, bands at 132 k-points): 7 s on 4 vCPUs (AMD EPYC).", "r²SCAN single point with density of states (4 atoms, 13×13×13 k-mesh): 10 s on 4 vCPUs (AMD EPYC).", "r²SCAN+SOC single point with density of states (4 atoms, 13×13×13 k-mesh): 11 s on 16 vCPUs (AMD EPYC).", "Together these used 21 vCPU-minutes."]}}